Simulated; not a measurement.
{"formula": "TlAsF6", "space_group": "R-3", "property": "refractive index and optical absorption", "method": {"name": "r²SCAN by independent particles, moved to HSE06's gap, without excitons, local fields, phonons or spin–orbit coupling", "program": "dft", "known_error": "In our tests on 54 crystals with direct gaps over 1.2 eV, it missed the refractive index measured below the gap by 3% on average, while Abbe numbers were about a quarter too high, and absorption near the edge was often only half the measured."}, "notes": ["The onsets rest on HSE06's gap, which is too narrow in such halides, and leave out excitons, which lower a real edge and so take back part of that error. In our tests on five, that gap lay from 1.5 eV under the measured edge of absorption to 0.3 above it.", "In our tests on five halides of Tl or Pb, HSE06's gap with the coupling was 0.4 to 1.0 eV narrower than the measured one.", "Coordinates of k are in the reciprocal axes of the conventional cell.", "The remaining notes are on the crystal's structure and ground state.", "Without spin–orbit coupling, the gap in r²SCAN of a halide of Tl or Pb is typically about 10% too narrow.", "With spin–orbit coupling a gap in r²SCAN is usually too narrow, so it needn't be nearer the real one than the gap without."], "caution": "Some of these results are doubtful; see the notes after them.", "values": {"refractive_index_at_long_wavelengths": 1.58, "electronic_permittivity": 2.48, "refractive_index_at_589_nm": 1.59, "refractive_index_at_589_nm_by_polarisation": {"across c": 1.59, "along c": 1.6}, "birefringence_at_long_wavelengths": 0.009, "birefringence_at_589_nm": 0.01, "abbe_number": 50, "onset_of_direct_absorption_at_1_per_μm_eV": 6.37, "onset_above_band_gap_eV": 0.12, "onset_of_direct_absorption_at_10_per_μm_eV": 6.42, "direct_absorption_at_589_nm_per_μm": 0, "efficiency_of_an_ideal_solar_cell_0.5_μm_thick_by_direct_absorption_percent": 0.0}, "structure": {"cell": {"a": 7.471, "c": 7.524}, "sites": [["Tl", "3a", 0, 0, 0], ["As", "3b", 0, 0, 0.5], ["F", "18f", 0.0585, 0.2118, 0.635]], "relaxed_in": "r²SCAN", "starting_structure": "a calculated one from the Materials Project"}, "ground_state": {"method": "r²SCAN", "program": "dft", "energy_above_hull_meV_per_atom": 0, "magnetic_order": "none"}, "notes_on_the_results": {"notes": ["Every transition is moved up by 0.82 eV, which makes the least direct gap 6.37 eV, as in HSE06. The band gap in HSE06 is 6.25 eV, and without phonons nothing is absorbed between the two.", "The transition across r²SCAN's least direct gap, at the zone-boundary point k = (0.5, 0, 0.5), is allowed: its Kane energy 2|p|²/m is 2.77 eV, as a mean over polarisations (2.7 across c and 2.9 along c).", "Up to 13 eV, the mean ε₂, smoothed, has peaks of 2.5 at 6.8 eV, 5.6 at 8.7 eV, 0.98 at 10.9 eV and 2.9 at 12.3 eV.", "Spin–orbit coupling, which is left out, narrows the least direct gap by 0.11 eV, and may move the onsets by as much."]}, "run_times": {"this_property": ["HSE06 single point with band energies (8 atoms, 54 k-points, bands at 3 k-points): 14 s on 16 vCPUs (AMD EPYC).", "r²SCAN single point with independent-particle optics, 2 runs (8 atoms, 160 k-points): 7 s (1 k-point for the optics, 18 empty bands) and 4.2 min (28 empty bands) on 4 vCPUs (AMD EPYC).", "Together these used 21 vCPU-minutes."]}}